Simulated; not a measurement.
{"formula": "V2O5", "space_group": "Pmmn", "property": "lattice thermal conductivity", "of": {"temperature_K": 600}, "method": {"name": "the phonons' Boltzmann equation with three-phonon, four-phonon and isotope scattering, and wave-like tunnelling between branches, on forces from r²SCAN+rVV10", "program": "The DFT code, phono3py 4.13 and FourPhonon 1.3, with our own scripts for the force constants", "known_error": "In our test of r²SCAN near 300 K on 7 crystals with such strongly damped phonons, it was typically a factor of 1.4 from the measured value, and mostly too low."}, "notes": ["The conductivity is a mean over directions, for the perfect lattice as it is at 0 K, whether or not that survives to this temperature.", "The force constants were fitted to the forces in 100 randomly displaced supercells, with Born charges found by perturbation theory with r²SCAN.", "The strongest bonds set the cubic forces' share, which says little of a loosely held atom.", "The carriers' medians are weighted by the heat that each mode carries, and that of the free path needn't be the product of the other two. These medians follow whichever modes still carry the heat, so more scattering can raise them.", "The carriers' speed along a direction is only its part that way, and the figures that name no direction are of the mean.", "Branches are counted from the lowest at each wavevector.", "The phonons' mesh has 715 wavevectors, and a listed mode's share of the heat is that of all its equivalent wavevectors together. The modes nearest Γ also stand for the longer waves that the mesh misses, so their shares, and those of the lowest frequencies, depend on the mesh. The four-phonon rates are sampled at random, so the lifetime and share of a mode that is scattered mostly that way can be far off.", "Tunnelling between branches is in the conductivity, and is left out of the shares of the heat and of the medians.", "The grains' walls are taken to scatter every phonon. The values by axis within one grain have the bulk crystal's tunnelling.", "An element's sites are numbered in the order in which the structure lists them.", "Wavevectors q are in the reciprocal axes of the conventional cell.", "The remaining notes are on the crystal's structure and ground state.", "A real form can lie above another if it is made at high pressure or temperature. DFT can also misrank two forms, as r²SCAN puts rutile above anatase, and hcp Co above bcc.", "In our tests on thirteen oxides of pentavalent V, the gap in r²SCAN was from 13% narrower than the measured one to 30% wider, and more often wider."], "caution": "Some of these results are doubtful; see the notes after them.", "structure": {"origin_choice": 2, "cell": {"a": 3.535, "b": 11.564, "c": 4.222}, "sites": [["V", "4e", 0.25, 0.1018, 0.1118], ["O", "2a", 0.25, 0.25, 0.0064], ["O", "4e", 0.25, 0.1032, 0.4852], ["O", "4e", 0.25, 0.5687, 0.9962]], "relaxed_in": "r²SCAN+rVV10", "starting_structure": "a calculated one from the Materials Project"}, "values": {"conductivity_W_per_m_K": 3.6, "conductivity_by_axis_W_per_m_K": {"a": 5.7, "b": 3.2, "c": 2.1}, "isotopically_pure_conductivity_W_per_m_K": 3.6, "conductivity_in_100_nm_grains_W_per_m_K": 3.2, "conductivity_by_axis_within_one_100_nm_grain_W_per_m_K": {"a": 4.9, "b": 2.8, "c": 1.9}, "frequency_below_which_heat_is_carried_in_100_nm_grains_cm-1": {"50%": 114, "90%": 713}, "percent_of_heat_by_the_lowest_three_branches_in_100_nm_grains": 39, "lattice_thermal_diffusivity_mm2_per_s": 1.2, "isochoric_heat_capacity_MJ_per_m3_K": 3.01, "heat_carriers": {"median_free_path_nm": 5.4, "median_speed_km_per_s": 3.3, "median_lifetime_ps": 1.6, "percent_of_heat_capacity_that_carries_half_the_heat": 2.5}, "heat_carriers_along_the_best_direction": {"median_speed_km_per_s": 3.1, "median_lifetime_ps": 1.6, "percent_of_heat_capacity_that_carries_half_the_heat": 1.6}, "heat_carriers_along_the_worst_direction": {"median_speed_km_per_s": 2.1, "median_lifetime_ps": 1.0, "percent_of_heat_capacity_that_carries_half_the_heat": 2.1}, "frequency_below_which_heat_is_carried_cm-1": {"50%": 100, "90%": 625}, "percent_of_heat_by_frequency_cm-1": {"0 to 100": 50, "100 to 200": 24, "200 to 300": 3, "300 to 400": 7, "400 to 500": 3, "500 to 600": 2, "600 to 700": 2, "700 to 800": 4, "800 to 900": 2, "over 900": 3}, "percent_of_heat_by_branch": {"1": 11, "2": 19, "3": 16, "4": 6, "5": 9, "6": 5, "7 to 42": 34}, "modes_that_carry_the_most_heat": [{"branch": 2, "at": "q = (1/13, 0, 0)", "equivalent_wavevectors": 2, "frequency_cm-1": 28, "speed_km_per_s": 4.0, "lifetime_ps": 48, "percent_of_heat": 3.5}, {"branch": 3, "at": "q = (1/13, 0, 0)", "equivalent_wavevectors": 2, "frequency_cm-1": 62, "speed_km_per_s": 8.2, "lifetime_ps": 9.1, "percent_of_heat": 2.8}, {"branch": 2, "at": "q = (0, 1/5, 0)", "equivalent_wavevectors": 2, "frequency_cm-1": 21, "speed_km_per_s": 3.4, "lifetime_ps": 60, "percent_of_heat": 2.4}, {"branch": 3, "at": "q = (1/13, 0, 1/11)", "equivalent_wavevectors": 4, "frequency_cm-1": 69, "speed_km_per_s": 7.5, "lifetime_ps": 5.6, "percent_of_heat": 2.4}, {"branch": 3, "at": "q = (0, 1/5, 0)", "equivalent_wavevectors": 2, "frequency_cm-1": 43, "speed_km_per_s": 7.1, "lifetime_ps": 12, "percent_of_heat": 2.0}, {"branch": 5, "at": "q = (1/13, 1/5, 1/11)", "equivalent_wavevectors": 8, "frequency_cm-1": 84, "speed_km_per_s": 5.7, "lifetime_ps": 3.9, "percent_of_heat": 1.6}, {"branch": 2, "at": "q = (0, 1/5, 1/11)", "equivalent_wavevectors": 4, "frequency_cm-1": 31, "speed_km_per_s": 3.3, "lifetime_ps": 14, "percent_of_heat": 1.1}, {"branch": 3, "at": "q = (0, 1/5, 1/11)", "equivalent_wavevectors": 4, "frequency_cm-1": 54, "speed_km_per_s": 5.5, "lifetime_ps": 4.9, "percent_of_heat": 1.0}], "heat_capacity_weighted_anharmonic_linewidth_percent_of_frequency": 5.5, "cubic_forces_at_classical_thermal_displacements_percent_of_harmonic": 21, "four_phonon_percent_of_heat_carrying_phonons_scattering": 22, "tunnelling_percent_of_conductivity": 17}, "ground_state": {"method": "r²SCAN+rVV10", "program": "dft", "energy_above_hull_meV_per_atom": 13, "magnetic_order": "none"}, "notes_on_the_results": {"notes": ["The conductivity would be 32% higher without four-phonon scattering, and 1% lower in the relaxation-time approximation.", "Our own correction for the longest sound waves, which phono3py's mesh samples poorly, gives 8% of the conductivity.", "Tunnelling isn't calculated again for the mean values without four-phonon scattering, with one isotope of each element and in grains, but is held at 0.62 W/(m K).", "By the fitted force constants, the lowest optical mode at Γ is 63 cm⁻¹, moving the atoms mostly along a, with 61% of its kinetic energy on V and 39% on O (24% on O2 and 14% on O3); and the lowest mode of the waves that double the cell, at q = (0, 1/2, 0), is 46 cm⁻¹, moving the atoms mostly along a, with 59% of its kinetic energy on V and 41% on O (21% on O2 and 16% on O3).", "At 600 K its phonons are strongly damped. Heat then also shifts their frequencies, which is left out, and can change the value by a third or more.", "A separate calculation of its harmonic spectrum, by frozen waves, found no imaginary mode at its own wavevectors.", "The remaining notes are on the crystal's structure and ground state.", "The crystal's relaxation began in space group Pnma with 28 atoms in the primitive cell, and ended within 0.03 Å of the higher symmetry of space group Pmmn.", "The crystal lies 13 meV per atom above another structure of this formula, one from our own calculations in space group P4/n."]}, "run_times": {"this_property": ["Drawing of randomly displaced supercells: 2 s on 4 vCPUs (AMD EPYC).", "r²SCAN+rVV10 single point, 78 runs: from 8 s (56 atoms, 6 k-points) to 23 s (42 atoms, 24 k-points) on 16 vCPUs (AMD EPYC), summing to 16 min.", "r²SCAN+rVV10 single point, 26 runs: from 11 s (42 atoms, 4 k-points) to 23 s (56 atoms, 4 k-points) on 4 vCPUs (AMD EPYC), summing to 7.5 min.", "r²SCAN DFPT permittivity and Born charges with their ground state (14 atoms, 100 k-points, further k-points of its own for the field's response): 12 s on 16 vCPUs (AMD EPYC).", "phono3py and FourPhonon, phonon Boltzmann transport with three-phonon scattering and randomly sampled four-phonon processes, after a fit of force constants to given forces (14 atoms, 715 three-phonon q-points): 3.8 min on 16 vCPUs (Intel Xeon).", "Together these used 5.8 vCPU-hours."]}}